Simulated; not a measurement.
{"formula": "BaLa7Mg5Nb3O24", "space_group": "P1", "property": "electric field gradients and quadrupole couplings", "method": {"name": "r²SCAN", "program": "dft", "known_error": "In our tests on 74 crystals, 83 quadrupole couplings of various elements lay typically 10% from the measured ones, and within 25% four times in five, though small ones can be far off."}, "notes": ["The gradients are for atoms at rest. Vzz is the tensor's principal value of largest size. A coupling is the size of eQVzz/h, for the isotope's tabulated quadrupole moment Q (Stone, IAEA, INDC(NDS)-0833, 2021). A site's number counts its element's sites in the structure's order.", "The remaining notes are on the crystal's structure and ground state.", "In a wide-gap oxide of Ti, V, Nb, Ta, Mo or W, the gap in r²SCAN is typically 0 to 15% below the measured edge of absorption, by our tests."], "caution": "Some of these results are doubtful; see the notes after them.", "values": {"sites": {"Ba": {"Vzz_1e21_V_per_m2": -8.41, "asymmetry": 0.67, "isotope": "137Ba", "quadrupole_coupling_size_MHz": 48.0, "highest_NQR_line_MHz": 25.7}, "La1": {"Vzz_1e21_V_per_m2": -16.9, "asymmetry": 0.56, "isotope": "139La", "quadrupole_coupling_size_MHz": 84.3, "highest_NQR_line_MHz": 17.5}, "La2": {"Vzz_1e21_V_per_m2": -17.6, "asymmetry": 0.59, "isotope": "139La", "quadrupole_coupling_size_MHz": 87.8, "highest_NQR_line_MHz": 18.1}, "La3": {"Vzz_1e21_V_per_m2": -10.2, "asymmetry": 0.89, "isotope": "139La", "quadrupole_coupling_size_MHz": 50.9, "highest_NQR_line_MHz": 9.98}, "La4": {"Vzz_1e21_V_per_m2": -11.3, "asymmetry": 0.95, "isotope": "139La", "quadrupole_coupling_size_MHz": 56.5, "highest_NQR_line_MHz": 10.9}, "La5": {"Vzz_1e21_V_per_m2": -8.43, "asymmetry": 0.67, "isotope": "139La", "quadrupole_coupling_size_MHz": 42.0, "highest_NQR_line_MHz": 8.58}, "La6": {"Vzz_1e21_V_per_m2": -8.45, "asymmetry": 0.58, "isotope": "139La", "quadrupole_coupling_size_MHz": 42.1, "highest_NQR_line_MHz": 8.69}, "La7": {"Vzz_1e21_V_per_m2": -12.4, "asymmetry": 0.66, "isotope": "139La", "quadrupole_coupling_size_MHz": 61.8, "highest_NQR_line_MHz": 12.6}, "Mg1": {"Vzz_1e21_V_per_m2": 1.13, "asymmetry": 0.31, "isotope": "25Mg", "quadrupole_coupling_size_MHz": 5.43, "highest_NQR_line_MHz": 1.6}, "Mg2": {"Vzz_1e21_V_per_m2": 0.63, "asymmetry": 0.78, "isotope": "25Mg", "quadrupole_coupling_size_MHz": 3.03, "highest_NQR_line_MHz": 0.832}, "Mg3": {"Vzz_1e21_V_per_m2": -1.33, "asymmetry": 0.59, "isotope": "25Mg", "quadrupole_coupling_size_MHz": 6.41, "highest_NQR_line_MHz": 1.81}, "Mg4": {"Vzz_1e21_V_per_m2": -0.34, "asymmetry": 0.49, "isotope": "25Mg", "quadrupole_coupling_size_MHz": 1.66, "highest_NQR_line_MHz": 0.476}, "Mg5": {"Vzz_1e21_V_per_m2": -0.87, "asymmetry": 0.75, "isotope": "25Mg", "quadrupole_coupling_size_MHz": 4.2, "highest_NQR_line_MHz": 1.16}, "Nb1": {"Vzz_1e21_V_per_m2": 2.95, "asymmetry": 0.69, "Vzz_axis": "at 53° to its shortest bond (to O)", "isotope": "93Nb", "quadrupole_coupling_size_MHz": 22.8, "highest_NQR_line_MHz": 3.66}, "Nb2": {"Vzz_1e21_V_per_m2": -4.18, "asymmetry": 0.94, "Vzz_axis": "at 32° to its shortest bond (to O)", "isotope": "93Nb", "quadrupole_coupling_size_MHz": 32.3, "highest_NQR_line_MHz": 4.98}, "Nb3": {"Vzz_1e21_V_per_m2": 2.53, "asymmetry": 0.6, "Vzz_axis": "towards a neighbouring O", "isotope": "93Nb", "quadrupole_coupling_size_MHz": 19.5, "highest_NQR_line_MHz": 3.16}, "O1": {"Vzz_1e21_V_per_m2": -1.4, "asymmetry": 0.95, "isotope": "17O", "quadrupole_coupling_size_MHz": 0.868, "highest_NQR_line_MHz": 0.232}, "O2": {"Vzz_1e21_V_per_m2": -1.12, "asymmetry": 0.74, "isotope": "17O", "quadrupole_coupling_size_MHz": 0.693, "highest_NQR_line_MHz": 0.192}, "O3": {"Vzz_1e21_V_per_m2": 0.92, "asymmetry": 0.87, "isotope": "17O", "quadrupole_coupling_size_MHz": 0.569, "highest_NQR_line_MHz": 0.154}, "O4": {"Vzz_1e21_V_per_m2": -1.33, "asymmetry": 0.91, "isotope": "17O", "quadrupole_coupling_size_MHz": 0.825, "highest_NQR_line_MHz": 0.222}, "O5": {"Vzz_1e21_V_per_m2": 2.21, "asymmetry": 0.14, "isotope": "17O", "quadrupole_coupling_size_MHz": 1.37, "highest_NQR_line_MHz": 0.408}, "O6": {"Vzz_1e21_V_per_m2": -1.71, "asymmetry": 0.92, "isotope": "17O", "quadrupole_coupling_size_MHz": 1.06, "highest_NQR_line_MHz": 0.284}, "O7": {"Vzz_1e21_V_per_m2": 1.88, "asymmetry": 0.54, "isotope": "17O", "quadrupole_coupling_size_MHz": 1.16, "highest_NQR_line_MHz": 0.332}, "O8": {"Vzz_1e21_V_per_m2": -1.39, "asymmetry": 0.76, "isotope": "17O", "quadrupole_coupling_size_MHz": 0.862, "highest_NQR_line_MHz": 0.237}, "O9": {"Vzz_1e21_V_per_m2": -1.85, "asymmetry": 0.27, "isotope": "17O", "quadrupole_coupling_size_MHz": 1.14, "highest_NQR_line_MHz": 0.339}, "O10": {"Vzz_1e21_V_per_m2": -0.91, "asymmetry": 0.9, "isotope": "17O", "quadrupole_coupling_size_MHz": 0.563, "highest_NQR_line_MHz": 0.151}, "O11": {"Vzz_1e21_V_per_m2": 1.2, "asymmetry": 0.55, "isotope": "17O", "quadrupole_coupling_size_MHz": 0.742, "highest_NQR_line_MHz": 0.212}, "O12": {"Vzz_1e21_V_per_m2": 2.06, "asymmetry": 0.13, "isotope": "17O", "quadrupole_coupling_size_MHz": 1.28, "highest_NQR_line_MHz": 0.382}, "O13": {"Vzz_1e21_V_per_m2": -0.77, "asymmetry": 0.47, "isotope": "17O", "quadrupole_coupling_size_MHz": 0.479, "highest_NQR_line_MHz": 0.138}, "O14": {"Vzz_1e21_V_per_m2": -1.6, "asymmetry": 0.38, "isotope": "17O", "quadrupole_coupling_size_MHz": 0.992, "highest_NQR_line_MHz": 0.29}, "O15": {"Vzz_1e21_V_per_m2": 0.95, "asymmetry": 0.46, "isotope": "17O", "quadrupole_coupling_size_MHz": 0.587, "highest_NQR_line_MHz": 0.169}, "O16": {"Vzz_1e21_V_per_m2": 1.16, "asymmetry": 0.76, "isotope": "17O", "quadrupole_coupling_size_MHz": 0.721, "highest_NQR_line_MHz": 0.198}, "O17": {"Vzz_1e21_V_per_m2": -1.32, "asymmetry": 0.96, "isotope": "17O", "quadrupole_coupling_size_MHz": 0.816, "highest_NQR_line_MHz": 0.217}, "O18": {"Vzz_1e21_V_per_m2": 1.29, "asymmetry": 0.25, "isotope": "17O", "quadrupole_coupling_size_MHz": 0.8, "highest_NQR_line_MHz": 0.237}, "O19": {"Vzz_1e21_V_per_m2": 1.29, "asymmetry": 0.78, "isotope": "17O", "quadrupole_coupling_size_MHz": 0.799, "highest_NQR_line_MHz": 0.219}, "O20": {"Vzz_1e21_V_per_m2": -1.44, "asymmetry": 0.19, "isotope": "17O", "quadrupole_coupling_size_MHz": 0.889, "highest_NQR_line_MHz": 0.265}, "O21": {"Vzz_1e21_V_per_m2": 2.16, "asymmetry": 0.16, "isotope": "17O", "quadrupole_coupling_size_MHz": 1.34, "highest_NQR_line_MHz": 0.4}, "O22": {"Vzz_1e21_V_per_m2": -1.11, "asymmetry": 0.67, "isotope": "17O", "quadrupole_coupling_size_MHz": 0.687, "highest_NQR_line_MHz": 0.192}, "O23": {"Vzz_1e21_V_per_m2": -1.54, "asymmetry": 0.4, "isotope": "17O", "quadrupole_coupling_size_MHz": 0.954, "highest_NQR_line_MHz": 0.278}, "O24": {"Vzz_1e21_V_per_m2": 1.72, "asymmetry": 0.15, "isotope": "17O", "quadrupole_coupling_size_MHz": 1.06, "highest_NQR_line_MHz": 0.317}}}, "structure": {"cell": {"a": 5.646, "b": 9.766, "c": 9.802, "alpha": 80.53, "beta": 90.28, "gamma": 73.21}, "sites": [["Ba", "1a", 0.0025, -0.0006, -0.0027], ["La", "1a", 0.1539, 0.7332, 0.3842], ["La", "1a", 0.2388, 0.5088, 0.7357], ["La", "1a", 0.3831, 0.2548, 0.1098], ["La", "1a", 0.5087, 0.9807, 0.5026], ["La", "1a", 0.6344, 0.7404, 0.8472], ["La", "1a", 0.7544, 0.5111, 0.2588], ["La", "1a", 0.8674, 0.2749, 0.6103], ["Mg", "1a", 0.0638, 0.88, 0.6801], ["Mg", "1a", 0.3224, 0.3717, 0.4314], ["Mg", "1a", 0.5661, 0.8738, 0.184], ["Mg", "1a", 0.6928, 0.6265, 0.5548], ["Mg", "1a", 0.8145, 0.378, 0.9304], ["Nb", "1a", 0.1929, 0.6258, 0.0575], ["Nb", "1a", 0.4378, 0.1241, 0.804], ["Nb", "1a", 0.9441, 0.1268, 0.3094], ["O", "1a", 0.0257, 0.039, 0.506], ["O", "1a", 0.088, 0.7262, 0.8639], ["O", "1a", 0.1754, 0.248, 0.3195], ["O", "1a", 0.1652, 0.2731, 0.8732], ["O", "1a", 0.2321, 1.0025, 0.7757], ["O", "1a", 0.2196, -0.0212, 0.2523], ["O", "1a", 0.3526, 0.2205, 0.6086], ["O", "1a", 0.309, 0.5171, 0.2475], ["O", "1a", 0.4085, 0.7763, 0.6286], ["O", "1a", 0.4277, 0.7397, 0.0703], ["O", "1a", 0.4562, 0.4798, 0.9757], ["O", "1a", 0.4592, 0.4993, 0.5378], ["O", "1a", 0.5114, 0.0314, 0.0046], ["O", "1a", 0.5819, 0.7273, 0.3562], ["O", "1a", 0.6568, 0.2514, 0.8225], ["O", "1a", 0.6799, 0.2789, 0.3823], ["O", "1a", 0.7169, 0.9762, 0.7409], ["O", "1a", 0.7119, 1.0118, 0.2866], ["O", "1a", 0.8343, 0.2365, 0.1179], ["O", "1a", 0.7992, 0.5249, 0.7561], ["O", "1a", 0.9156, 0.7586, 0.5751], ["O", "1a", 0.9255, 0.7557, 0.143], ["O", "1a", 0.9751, 0.4771, 0.4794], ["O", "1a", 0.9764, 0.4982, 0.0427]], "relaxed_in": "r²SCAN", "starting_structure": "a calculated one from the Materials Project"}, "ground_state": {"method": "r²SCAN", "program": "dft", "energy_above_hull_meV_per_atom": 14, "magnetic_order": "none"}, "notes_on_the_results": {"notes": ["By Löwdin's projections, Nb1's d orbitals hold 3.09 electrons, and dxy + dx²−y² − (dxz + dyz)/2 − dz² is 0.00, with z along the axis of Vzz; Nb2's d orbitals hold 3.09 electrons, and dxy + dx²−y² − (dxz + dyz)/2 − dz² is −0.03, with z along the axis of Vzz; Nb3's d orbitals hold 3.08 electrons, and dxy + dx²−y² − (dxz + dyz)/2 − dz² is +0.02, with z along the axis of Vzz. These counts move charge from anions to cations, so they compare only between sites with like neighbours, and to about 0.03 electron. A positive imbalance makes Vzz more positive, but uneven p orbitals, which aren't counted, often outweigh it.", "Where the asymmetry is near 1, Vzz's sign and axis say little."]}, "run_times": {"this_property": ["r²SCAN single point with electric field gradients (40 atoms, 84 k-points): 33 s on 16 vCPUs (AMD EPYC).", "r²SCAN single point (40 atoms, 84 k-points): 38 s on 16 vCPUs (AMD EPYC).", "Together these used 19 vCPU-minutes."]}}